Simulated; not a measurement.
{"formula": "Cs2ZnSn3Se8", "space_group": "P2_12_12_1", "property": "the gap and the moments in a hybrid functional", "method": {"name": "a hybrid functional, starting from the crystal as relaxed in r²SCAN+rVV10", "program": "dft", "settings": {"hybrid": "PBE0"}, "run_in": "PBE0", "as_run": ["The DFT code calculated the crystal as relaxed in r²SCAN+rVV10, with no atom moved, in PBE0, which has 25% exact exchange at every range, with the rest of exchange and correlation from PBE."], "in_general": "Bands and any moments are made self-consistent in the hybrid from the ground state's magnetic order, with atoms held and without spin–orbit coupling. The less a crystal screens, the more exact exchange it needs. In our tests against 125 nonmagnetic solids' measured gaps, HSE06 was mostly nearer where PBE0 gave under 5 eV, which averaged 0.5 too wide. PBE0 was nearer above. Beyond 6.5 eV both fell short. The DFT code gives the levels and the moments, and our own scripts find the band edges among them."}, "notes": ["The DFT code calculated the crystal as relaxed in r²SCAN+rVV10, with no atom moved, in PBE0, which has 25% exact exchange at every range, with the rest of exchange and correlation from PBE."], "values": {"band_gap_by_PBE0_in_eV": 2.67}, "structure": {"cell": {"a": 7.833, "b": 12.569, "c": 18.417}, "sites": [["Cs", "4a", 0.2215, 0.1821, 0.1565], ["Cs", "4a", 0.2492, 0.1228, 0.5523], ["Zn", "4a", 0.0129, 1.0004, 0.3454], ["Sn", "4a", 0.002, 0.4875, 0.651], ["Sn", "4a", 0.224, 0.429, 0.9853], ["Sn", "4a", 0.2419, 0.4444, 0.3201], ["Se", "4a", 0.0085, 0.121, 0.9564], ["Se", "4a", 0.012, 0.1213, 0.7421], ["Se", "4a", 0.0341, 0.8904, 0.2342], ["Se", "4a", 0.0405, 0.8777, 0.4496], ["Se", "4a", 0.232, 0.622, 0.1564], ["Se", "4a", 0.2292, 0.3577, 0.8545], ["Se", "4a", 0.2397, 0.6273, 0.9516], ["Se", "4a", 0.2469, 0.1319, 0.3507]], "relaxed_in": "r²SCAN+rVV10", "starting_structure": "a measured one from the Crystallography Open Database"}, "notes_on_the_results": {"notes": ["Band gap (PBE0): 2.67 eV, direct, at Γ. r²SCAN+rVV10's own gap is 1.51 eV, and direct."]}, "run_times": {"this_calculation": ["PBE0 single point (56 atoms, 4 k-points): 2.3 min on 32 vCPUs (Intel Xeon)."]}}